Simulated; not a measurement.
{"formula": "BaPdMoO6", "space_group": "P312", "property": "band gap", "method": {"name": "HSE06, without phonons or spin–orbit coupling, but for the values that name the coupling", "program": "dft", "known_error": "We have no test on such crystals, and in our tests on nine compounds of Pd, Pt or Ir without moments, none an oxide, fluoride or chloride, HSE06 missed the measured gap by 0.3 eV on average, either way."}, "notes": ["If this gap lies between the filled and the empty d levels of Pd, excitations within that shell can absorb light far below it.", "HSE06's band edges were sought on its k-mesh, at points where the ground state's bands lie at or near their edges, and where its own levels pointed to a narrower gap. So a place that symmetry doesn't fix is usually taken from those bands, and is only rough.", "Coordinates of k are in the reciprocal axes of the conventional cell."], "values": {"band_gap_eV": 2.86, "gap_type": "indirect, but nearly direct", "valence_top_at": "K", "conduction_bottom_at": "near k = (0.33, 0.33, 0.48)", "least_direct_gap_eV": 2.89, "least_direct_gap_at": "K", "band_gap_with_spin_orbit_eV": 2.8}, "structure": {"cell": {"a": 5.258, "c": 5.682}, "sites": [["Ba", "1a", 0, 0, 0], ["Pd", "1d", "1/3", "2/3", 0.5], ["Mo", "1f", "2/3", "1/3", 0.5], ["O", "6l", 0.3911, 0.0107, 0.3097]], "relaxed_in": "r²SCAN", "starting_structure": "a calculated one from the Alexandria database"}, "ground_state": {"method": "r²SCAN", "program": "dft", "energy_above_hull_meV_per_atom": 123, "band_gap_eV": 1.68, "magnetic_order": "none"}, "notes_on_the_results": {"notes": ["The gap with spin–orbit coupling is HSE06's, less the 0.06 eV that the coupling takes from the gap in r²SCAN on this structure."]}, "run_times": {"this_property": ["HSE06 single point with band energies (9 atoms, 81 k-points, bands at 5 k-points): 24 s on 16 vCPUs (AMD EPYC).", "r²SCAN+SOC single point with band energies (9 atoms, 81 k-points, with a search for the band edges over many further k-points): 15 s on 16 vCPUs (AMD EPYC).", "Together these used 10 vCPU-minutes.", "Of these, the runs added for a study of the band edges with spin–orbit coupling (methods run: r²SCAN+SOC) used 4.0 vCPU-minutes.", "A calculation may also rest on runs that weren't added for it."]}}